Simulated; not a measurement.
{"formula": "In3GaO6", "space_group": "Ia-3", "property": "point defect", "of": {"defect": "Ga on In's site"}, "method": {"name": "DD-RSH-CAM supercell at one k-point, with the atoms held where r²SCAN left them after a search in PBEsol, and corrected for its size", "program": "VASP 6.6.1, with our DFT code for the band gap and the permittivities, and pydefect 0.10.1 for the correction", "known_error": "This sort of defect wasn't checked systematically, but donors' levels deeper than 0.1 eV were 0.4 eV from measured ones on average, and anion vacancies' 0.2 eV."}, "notes": ["An electron that might trap itself beside it wasn't sought. This Ga has no valence electron left to give once the defect's charge is 0, so at +2 the further holes are on the host's atoms, some of which may have formed a new bond. Only the nearest neighbours are listed, so longer bonds may be left out.", "The remaining notes are on the crystal's structure and ground state.", "The gap of an oxide of Zn, Cd, In or tetravalent Sn in r²SCAN is often half the real one."], "caution": "Some of these results are doubtful; see the notes after them.", "values": {"host_band_gap_eV": 3.82, "stable_charges": [2, 0], "transition_levels": [{"charges": "+2/0", "above_valence_band_eV": 1.55, "below_conduction_band_eV": 2.27}]}, "structure": {"cell": {"a": 9.935}, "sites": [["In", "24d", 0.2864, 0, 0.25], ["Ga", "8a", 0, 0, 0], ["O", "48e", 0.0868, 0.1331, 0.6291]], "relaxed_in": "r²SCAN", "starting_structure": "an ordered model of a disordered alloy, made by putting other elements into a structure from the Materials Project or the Crystallography Open Database and relaxing it with the learned potential PET-OMat"}, "ground_state": {"method": "r²SCAN", "program": "our DFT code", "energy_above_hull_meV_per_atom": 39, "magnetic_order": "none"}, "notes_on_the_results": {"notes": ["Charges from +2 to −2 were calculated, in a supercell of 80 atoms whose images lie 9.9 Å apart. There, at one mean-value k-point, away from Γ, VASP relaxed 14 defect structures with PBEsol, and then, with r²SCAN, the best at each charge that the defect held. A relaxation stops, often at its first step in the second functional, once it is predicted to gain under 4 meV more in the first or 8 meV in the second, and that gain is counted. One that runs out of steps may have up to 50 meV left. The size correction (after Kumagai and Oba) uses a static permittivity of 11.2.", "VASP then ran DD-RSH-CAM on three of the defect's structures and on the perfect cell, with the atoms held. Those are the states that were stable in r²SCAN or might become so, and the hybrid hasn't tested any other charge. The valence-band top is the perfect cell's highest level, moved by r²SCAN's step from its k-point to the true top, and the gap of 3.8 eV is DD-RSH-CAM's by our DFT code. DD-RSH-CAM's share of exact exchange falls from 100% at short range to 23% at long range, which is the inverse of the crystal's electronic permittivity, and is half way between at 0.3 Å.", "As the Fermi level rises through the gap, the defect's charge goes from +2 to 0. (+2/0) lies 1.55 eV above the valence-band top and 2.27 eV below the conduction-band bottom. It takes more than one electron at once (negative U), and there the charge +1 lies 0.34 eV higher. No negative state was found to be stable in the gap.", "Counting from the valence-band top, the study from r²SCAN's energies, in HSE06's gap of 2.7 eV, has (+2/0) at 0.59 eV. That puts (+2/0) 2.16 eV below HSE06's conduction-band bottom.", "At a charge of 0, it has 6 O at 2.01 to 2.10 Å, where In had 6 O at 2.13 to 2.22 Å. At a charge of +2, it has 6 O at 1.93 to 2.10 Å, where In had 6 O at 2.13 to 2.22 Å, and lies 0.3 Å off the site, and 2 O atoms have moved 0.6 to 0.7 Å off their sites.", "At a charge of +2, DD-RSH-CAM leaves a force of 1.6 eV/Å, net of any in the perfect cell, on an atom, so that state might gain up to some tenths of an eV by relaxing.", "In the study in r²SCAN, but for the move of the valence-band top to HSE06's, the last hole at a charge of +2 is bound hardly more deeply, if at all, than one that traps itself in the perfect crystal, which gains 0.35 eV with its self-interaction avoided. So it may belong or pass to the host, and that charge may not be stable. In our tests on nine oxides of Zn, Cd or main-group metals, DD-RSH-CAM's gap was always wider than the measured one, by 0.7 eV on average. So this gap may be too wide, and levels may lie nearer one edge or both than is given.", "The remaining notes are on the crystal's structure and ground state.", "Another structure of this formula, one from Alexandria in space group R-3, lies 19 meV per atom below the crystal."]}, "run_times": {"this_property": ["Our DFT code, r²SCAN DFPT permittivity and Born charges with their ground state (40 atoms, 32 k-points, 32-point k-mesh for the density and further k-points of its own for the field's response): 74 s on 16 vCPUs (AMD EPYC).", "Our DFT code, RPA@r²SCAN dielectric matrix at one q-point with its ground state (40 atoms, 1 k-point, 2,045 empty bands, 150 eV screening cutoff): 52 s on 16 vCPUs (AMD EPYC).", "Our DFT code, DD-RSH-CAM single point (40 atoms, 3×3×3 k-mesh): 96 s on 16 vCPUs (AMD EPYC).", "Our DFT code, DD-RSH-CAM's screened stand-in single point with band energies (40 atoms, 3×3×3 k-mesh, bands at 2 k-points): 2.6 min on 16 vCPUs (AMD EPYC).", "Our DFT code, r²SCAN single point (40 atoms, 3×3×3 k-mesh): 15 s on 4 vCPUs (Intel Xeon Platinum 8259CL).", "Our DFT code, HSE06 single point with band energies (40 atoms, 3×3×3 k-mesh, bands at 2 k-points): 2.5 min on 16 vCPUs (AMD EPYC).", "Our DFT code, r²SCAN single point with band energies (40 atoms, 32 k-points, bands at 4 k-points): 28 s on 4 vCPUs (AMD EPYC).", "Our DFT code, r²SCAN DFPT Γ-point phonons, permittivity and Born charges with their ground state (40 atoms, 32 k-points, 32-point k-mesh for the density and further k-points of its own for the field's response): 2.5 min on 16 vCPUs (AMD EPYC).", "pydefect, finite-size charge corrections, 22 runs: 2 to 6 s each on 4 vCPUs (AMD EPYC), summing to 62 s.", "Its runs, timed or not, include those on the perfect crystal, and the semilocal search for the defect's structures."]}}